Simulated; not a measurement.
{"formula": "Ca6Ni2Ag", "space_group": "Immm", "property": "vacancy", "of": {"defect": "Ni vacancy", "site": ["Ni", "4g", 0, 0.1168, 0], "charge": 0}, "method": {"name": "r²SCAN supercell, relaxed in a fixed cell", "program": "dft", "known_error": "In 25 pure metals the vacancy's energy was 0.3 eV from the measured one on average and up to 1.1 eV off; no alloy or metallic compound was checked, and of magnetic compounds only two oxides, whose O vacancies were 0.3 and 0.9 eV too high."}, "notes": ["It is in a supercell of 54 atoms that repeats every 10.0 Å.", "In the compound the chemical potential of Ni is at most its element's, and wherever it is lower, the vacancy costs less by as much.", "An element's sites are numbered in the order in which the structure lists them."], "structure": {"cell": {"a": 9.725, "b": 9.97, "c": 10.468}, "sites": [["Ca", "8l", 0, 0.2977, 0.2224], ["Ca", "8m", 0.1933, 0, 0.1764], ["Ca", "8n", 0.2927, 0.3189, 0], ["Ni", "4g", 0, 0.1168, 0], ["Ni", "4i", 0, 0, 0.3908], ["Ag", "2b", 0, 0.5, 0.5], ["Ag", "2d", 0.5, 0, 0.5]], "relaxed_in": "r²SCAN", "starting_structure": "a calculated one from the Alexandria database"}, "values": {"formation_energy_with_its_atom_put_in_its_element_eV": 0.25, "the_same_with_no_atom_moved_eV": 0.52, "element_as": "ferromagnetic fcc Ni (space group Fm-3m)", "change_of_net_moment_muB": 0.0}, "ground_state": {"method": "r²SCAN", "program": "dft", "energy_above_hull_meV_per_atom": 54, "magnetic_order": "none"}, "notes_on_the_results": {"notes": ["Of the sites that DFT relaxed, the cheapest is Ni1.", "Relaxing moves the nearest atom, Ni, by 0.71 Å outwards. The distances that shorten by 0.4 Å or more, to under 3.6 Å, are 2 Ca–Ni from 3.49 to 3.08 Å and 1 Ag–Ni from 3.82 to 2.77 Å.", "A learned potential (PET-OMat) gave DFT its first guesses. It also pushed the atoms around this vacancy to look for other minima, and the lowest that it reached in that way led DFT to the same energy as another starting structure. From the undistorted crystal, DFT reached the same energy. Also relaxed: Ni2, 0.20 eV higher (its largest move is Ca's 0.17 Å). That comparison is only on the relaxation's coarser k-points."]}, "run_times": {"this_property": ["The learned potential PET-OMat, relaxations of a supercell with a vacancy (53 atoms, 2 defect positions): 28 s on 16 vCPUs (Intel Xeon).", "r²SCAN relaxation in a fixed cell, 9 runs (9 k-points): from 30 s (53 atoms, 4 steps) to 3.3 min (53 atoms, spin-polarised, 4 steps) on 16 vCPUs, summing to 14 min.", "r²SCAN single point, 21 runs: from 90 s (18 atoms, 360 k-points) to 15 min (53 atoms, 120 k-points, spin-polarised) on 16 vCPUs, summing to 1.8 h.", "r²SCAN single point (18 atoms, 3×3×3 k-mesh): 12 s on 4 vCPUs (AMD EPYC).", "Together these used 33 vCPU-hours.", "Its runs, timed or not, include those on the perfect crystal, but not any shared ones behind its element's energy."]}}